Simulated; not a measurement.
{"material": "amorphous SiO₂/largely crystalline HfO₂ with an oxide layer of 75% Be and 25% Th", "family": "dipole layers between amorphous silica and largely crystalline hafnia", "design": {"dopant": "Be", "codopant": "Th", "share": 25}, "added_cations_1e14_per_cm2": {"Be": 5.44, "Th": 1.81}, "method": "Learned potentials made this structure. NEP89 quenched the two films, and PET-MAD relaxed them, and then, with every mass set to 25 u, melted the middle of the stack at 5000 K, held it at 3200 K for 4.5 ps, cooled it to 1400 K in 9 ps and then to 100 K, and relaxed it. r²SCAN at 500 eV (PAW, Γ point, dipole correction) then relaxed it for up to 12 steps, towards 0.12 eV/Å. Atoms tagged 0 stayed where the potentials put them, and those tagged 2 moved as one body. The undoped stacks' and crystalline oxides' values were calculated beforehand in the DFT code, with the same PAW files. A threshold shift is the vacuum step of a blank, which is the same stack with a layer of HfO₂, less this stack's.", "check_against_measurements": "This method missed its check: for six elements, differences between mean shifts were 0.32 V off, where 0.25 was allowed and predicting no change gives 0.44. That supports a large change's direction, and not its size. The other quantities are unchecked. No measured shift was compared for Be. No measured shift was compared for Th.", "limits": "There is no silicon channel, gate metal or fixed charge, and the layer was put at the interface by hand. The potentials have no explicit long-range electrostatics. PET-MAD's energies favour large dipoles more than r²SCAN's do, so it probably exaggerates differences between layers. The slab's free faces can set its gap. The melt's height is fixed by an assumed volume for each oxide, which the added thickness mostly repeats.", "note": "This is one small glass. Its step scatters from glass to glass by 0.6 to 1.2 V, depending on the layer, so only the mean of many is a prediction. A state's shares are as the DFT code divides it among the atoms, and another division would give other shares.", "zero_of_the_shifts": "The blank only adds HfO₂ to HfO₂, which should shift nothing, yet its vacuum step lies 0.26 ± 0.05 V from that of the stack with no layer, for an unknown cause. So the zero of these shifts is unsure by about that much, and those from the blank were mostly more negative than the measured ones. This layer's mean shift is negative from the blank and positive from the stack with no layer, so the calculation doesn't show which way it moves a threshold.", "threshold_shift_of_all_cells_V": {"mean": -0.109, "standard_error": 0.065, "cells": 127, "mean_from_the_stack_with_no_layer": 0.157}, "r2SCAN": {"vacuum_step_hafnia_less_silica_eV": -1.73, "slab_gap_eV": 3.66, "highest_filled_state_shares": {"O": 0.95, "Si": 0.03, "Hf": 0.01, "Be": 0.0, "Th": 0.02}, "lowest_empty_state_shares": {"O": 0.39, "Si": 0.0, "Hf": 0.61, "Be": 0.0, "Th": 0.0}, "threshold_shift_V": 0.09, "largest_force_left_eV_per_angstrom": 0.158, "dopants": {"Be": {"effective_coordination_number": 3.42, "oxygen_bond_angstrom": 1.598, "share_of_its_oxygens_on_Si": 0.22, "share_of_its_oxygens_on_Hf": 0.89}, "Th": {"effective_coordination_number": 4.08, "oxygen_bond_angstrom": 2.248, "share_of_its_oxygens_on_Si": 0.5, "share_of_its_oxygens_on_Hf": 0.5}}, "Si_O_Si_bridges": 40, "oxygens_on_one_Si": 16, "O_O_bonds": 0}, "HSE06_on_that_structure": {"vacuum_step_hafnia_less_silica_eV": -1.869, "slab_gap_eV": 4.716}, "structure_from_the_learned_potentials": {"cell_angstrom": [10.5, 10.5, 28.0], "elements": "O O Si O Si O Si O O O O Si O Si O O Si O O O O O O Si O O O O Si O O O Si Si Si O O Si O O Si O Si O O Si Si O O Si O Si Si O Si Si O O O O O O O O O O O Si O O Si Si O O Hf Hf O O O Hf Hf O O O O Hf Hf O Hf O Hf Hf O O O O O O O Hf Hf O O O O O O O O O Hf Hf O O O Hf Hf O O Hf O Hf O O O O Hf O Hf Hf O Hf Hf O O O O O Hf O Hf O O O Be Be Th Be O O Be O O Be O O O Be Th O O O", "tags": "000011001110110101010000001100001000010110110011101011110100011001001010111221221112122122212111212211112111122112121222212221112221122212121221111111111111111111", "positions_angstrom": [[2.664, 7.051, 7.443], [5.564, 3.476, 7.914], [6.219, 0.589, 6.944], [2.446, 10.055, 8.854], [2.883, 2.562, 13.27], [5.219, 10.066, 13.716], [6.163, 3.412, 6.414], [1.375, 8.033, 5.41], [7.852, 2.685, 10.142], [6.798, 6.787, 10.096], [9.605, 9.66, 12.523], [8.824, 4.387, 7.232], [5.465, 6.147, 12.29], [5.298, 2.556, 11.395], [7.292, 1.156, 8.056], [1.163, 5.498, 10.559], [5.41, 6.345, 5.92], [4.15, 6.87, 9.872], [6.736, 7.254, 5.611], [0.156, 10.324, 10.116], [0.376, 8.959, 7.662], [8.032, 5.595, 7.912], [9.531, 3.603, 8.472], [0.558, 3.048, 8.494], [3.46, 4.846, 8.493], [6.916, 9.828, 6.21], [3.987, 1.913, 12.191], [5.801, 1.256, 10.503], [0.179, 8.973, 6.063], [4.008, 6.889, 5.226], [3.392, 2.081, 8.514], [5.607, 4.732, 5.596], [0.944, 4.054, 11.223], [7.649, 8.38, 6.402], [3.836, 6.4, 8.37], [9.908, 4.815, 6.091], [5.872, 1.86, 5.947], [9.471, 0.087, 11.229], [5.21, 6.528, 7.519], [1.243, 8.009, 9.986], [7.965, 1.002, 15.797], [7.77, 8.082, 8.012], [5.408, 7.074, 10.931], [9.418, 6.829, 9.762], [9.162, 8.438, 5.764], [3.307, 0.58, 7.892], [7.982, 6.814, 9.0], [9.549, 1.626, 11.807], [0.285, 2.405, 14.605], [0.934, 4.253, 5.986], [2.234, 1.117, 13.655], [4.21, 3.451, 8.778], [7.264, 1.265, 9.71], [4.608, 10.224, 16.2], [0.991, 9.348, 9.113], [5.628, 9.495, 15.148], [0.987, 2.714, 5.364], [4.646, 3.587, 10.335], [1.383, 4.032, 7.515], [1.86, 5.415, 5.352], [4.829, 0.07, 7.64], [1.076, 2.956, 10.006], [8.102, 0.015, 10.351], [2.594, 0.757, 6.437], [7.766, 3.491, 6.432], [9.875, 3.981, 11.7], [0.278, 0.039, 5.557], [2.464, 6.873, 5.823], [5.112, 8.597, 11.373], [0.528, 1.597, 7.746], [0.277, 6.874, 10.666], [1.073, 1.298, 6.216], [2.161, 10.026, 18.127], [3.678, 7.546, 16.827], [8.606, 5.155, 18.658], [2.391, 8.713, 22.353], [0.921, 8.716, 20.96], [9.326, 0.862, 16.723], [8.892, 8.724, 20.752], [2.393, 1.711, 22.352], [7.89, 8.608, 18.787], [7.407, 0.142, 18.902], [2.094, 8.678, 13.243], [1.246, 10.464, 22.774], [4.448, 2.136, 17.782], [2.392, 5.209, 22.35], [10.309, 3.462, 21.237], [3.588, 3.379, 14.486], [7.646, 5.214, 22.337], [3.69, 6.962, 22.723], [5.055, 6.963, 21.247], [2.834, 1.407, 18.668], [3.689, 10.462, 22.728], [7.719, 3.421, 18.846], [7.1, 10.114, 15.701], [10.094, 6.667, 19.22], [8.892, 1.713, 20.755], [10.18, 0.187, 19.052], [0.924, 5.212, 20.954], [5.053, 10.463, 21.25], [1.016, 5.405, 18.312], [10.478, 7.112, 12.208], [1.994, 5.416, 16.44], [2.907, 4.387, 18.561], [3.638, 8.717, 20.767], [7.311, 6.679, 18.477], [9.751, 5.614, 17.003], [7.226, 5.944, 15.808], [4.875, 5.032, 16.255], [6.167, 8.714, 20.954], [5.056, 3.462, 21.247], [9.33, 2.946, 13.557], [10.355, 3.761, 19.051], [6.17, 1.711, 20.96], [6.003, 8.76, 17.915], [10.311, 6.963, 21.236], [3.561, 8.47, 18.585], [8.942, 6.966, 22.705], [6.499, 10.461, 22.772], [7.644, 8.714, 22.339], [8.895, 5.215, 20.752], [0.146, 8.437, 13.687], [1.245, 3.463, 22.774], [8.941, 10.466, 22.715], [3.642, 1.71, 20.766], [9.2, 8.538, 17.335], [0.308, 9.802, 17.161], [4.46, 10.441, 19.161], [7.647, 1.712, 22.343], [10.307, 10.466, 21.24], [3.69, 3.459, 22.723], [5.719, 0.477, 17.63], [8.678, 1.679, 18.594], [6.17, 5.214, 20.953], [6.5, 3.467, 22.768], [1.248, 6.96, 22.768], [8.424, 4.653, 14.114], [8.94, 3.465, 22.708], [5.739, 6.804, 16.95], [3.641, 5.209, 20.767], [3.256, 3.797, 16.581], [0.923, 1.714, 20.958], [6.501, 6.965, 22.767], [5.715, 7.898, 15.217], [2.292, 6.974, 16.461], [0.975, 1.021, 14.585], [3.62, 9.856, 12.318], [9.1, 2.845, 10.902], [1.954, 2.282, 17.18], [9.613, 7.166, 14.939], [8.674, 5.873, 15.159], [6.186, 3.263, 12.535], [0.518, 10.122, 15.151], [3.46, 5.736, 19.26], [8.034, 1.711, 14.387], [2.28, 6.865, 19.047], [1.934, 3.595, 12.407], [10.021, 7.194, 16.486], [6.035, 4.93, 14.045], [4.745, 6.75, 19.11], [7.117, 1.845, 16.918], [1.003, 7.835, 16.676]]}, "structure_after_r2SCAN": {"cell_angstrom": [10.5, 10.5, 28.0], "elements": "O O Si O Si O Si O O O O Si O Si O O Si O O O O O O Si O O O O Si O O O Si Si Si O O Si O O Si O Si O O Si Si O O Si O Si Si O Si Si O O O O O O O O O O O Si O O Si Si O O Hf Hf O O O Hf Hf O O O O Hf Hf O Hf O Hf Hf O O O O O O O Hf Hf O O O O O O O O O Hf Hf O O O Hf Hf O O Hf O Hf O O O O Hf O Hf Hf O Hf Hf O O O O O Hf O Hf O O O Be Be Th Be O O Be O O Be O O O Be Th O O O", "tags": "000011001110110101010000001100001000010110110011101011110100011001001010111221221112122122212111212211112111122112121222212221112221122212121221111111111111111111", "positions_angstrom": [[2.664, 7.051, 7.443], [5.564, 3.476, 7.914], [6.219, 0.589, 6.944], [2.446, 10.055, 8.854], [2.763, 2.554, 13.066], [4.946, 10.059, 13.467], [6.163, 3.412, 6.414], [1.375, 8.033, 5.41], [7.769, 2.708, 10.125], [6.763, 6.783, 10.067], [9.601, 9.632, 12.372], [8.824, 4.387, 7.232], [5.367, 6.162, 12.211], [5.232, 2.512, 11.348], [7.292, 1.156, 8.056], [1.118, 5.535, 10.428], [5.41, 6.345, 5.92], [4.096, 6.883, 9.861], [6.736, 7.254, 5.611], [0.128, 10.392, 10.015], [0.376, 8.959, 7.662], [8.032, 5.595, 7.912], [9.531, 3.603, 8.472], [0.558, 3.048, 8.494], [3.46, 4.846, 8.493], [6.916, 9.828, 6.21], [3.86, 1.876, 12.026], [5.742, 1.236, 10.444], [0.179, 8.973, 6.063], [4.008, 6.889, 5.226], [3.392, 2.081, 8.514], [5.607, 4.732, 5.596], [0.882, 4.122, 11.144], [7.649, 8.38, 6.402], [3.836, 6.4, 8.37], [9.908, 4.815, 6.091], [5.872, 1.86, 5.947], [9.45, 0.118, 11.14], [5.21, 6.528, 7.519], [1.229, 8.081, 10.036], [7.63, 1.075, 15.39], [7.77, 8.082, 8.012], [5.374, 7.112, 10.884], [9.394, 6.896, 9.76], [9.162, 8.438, 5.764], [3.307, 0.58, 7.892], [7.966, 6.819, 8.995], [9.575, 1.672, 11.638], [0.036, 2.578, 14.376], [0.934, 4.253, 5.986], [1.972, 1.187, 13.392], [4.21, 3.451, 8.778], [7.218, 1.27, 9.697], [4.22, 10.206, 15.894], [0.974, 9.372, 9.096], [5.307, 9.471, 14.891], [0.987, 2.714, 5.364], [4.646, 3.605, 10.322], [1.383, 4.032, 7.515], [1.86, 5.415, 5.352], [4.829, 0.07, 7.64], [1.065, 2.96, 9.998], [8.055, 0.022, 10.318], [2.594, 0.757, 6.437], [7.766, 3.491, 6.432], [9.793, 4.053, 11.557], [0.278, 0.039, 5.557], [2.464, 6.873, 5.823], [5.068, 8.639, 11.265], [0.528, 1.597, 7.746], [0.253, 6.907, 10.652], [1.073, 1.298, 6.216], [1.771, 10.142, 17.746], [3.331, 7.656, 16.39], [8.103, 5.366, 18.099], [1.946, 8.86, 21.893], [0.476, 8.863, 20.5], [8.944, 0.987, 16.371], [8.447, 8.871, 20.292], [1.948, 1.858, 21.892], [7.484, 8.871, 18.393], [6.995, 0.395, 18.447], [1.996, 8.685, 13.178], [0.801, 10.611, 22.314], [4.074, 2.308, 17.356], [1.948, 5.356, 21.89], [9.864, 3.609, 20.777], [3.504, 3.327, 14.285], [7.201, 5.362, 21.877], [3.246, 7.109, 22.263], [4.61, 7.11, 20.787], [2.453, 1.538, 18.248], [3.244, 10.609, 22.268], [7.237, 3.617, 18.386], [6.716, 10.211, 15.482], [9.701, 6.728, 18.747], [8.447, 1.86, 20.295], [9.758, 0.33, 18.65], [0.479, 5.359, 20.494], [4.608, 10.61, 20.79], [0.604, 5.458, 17.906], [10.496, 7.048, 12.207], [1.656, 5.518, 16.048], [2.479, 4.438, 18.203], [3.193, 8.864, 20.307], [6.907, 6.943, 18.38], [9.484, 5.714, 16.541], [7.039, 5.828, 16.038], [4.533, 5.144, 15.993], [5.723, 8.862, 20.494], [4.612, 3.609, 20.787], [9.073, 3.029, 13.327], [9.846, 3.789, 18.583], [5.725, 1.858, 20.5], [5.561, 8.897, 17.599], [9.866, 7.111, 20.776], [3.249, 8.676, 18.08], [8.498, 7.114, 22.245], [6.055, 10.608, 22.312], [7.2, 8.862, 21.879], [8.451, 5.362, 20.292], [0.034, 8.435, 13.651], [0.8, 3.61, 22.314], [8.496, 10.613, 22.255], [3.197, 1.857, 20.306], [8.866, 8.648, 16.987], [-0.071, 9.969, 16.8], [4.077, 10.63, 18.708], [7.202, 1.859, 21.883], [9.862, 10.613, 20.78], [3.245, 3.606, 22.263], [5.359, 0.691, 17.177], [8.318, 1.965, 18.162], [5.725, 5.362, 20.493], [6.056, 3.614, 22.308], [0.803, 7.108, 22.308], [8.147, 4.656, 14.09], [8.495, 3.612, 22.248], [5.398, 6.872, 16.761], [3.197, 5.356, 20.307], [2.914, 3.902, 16.223], [0.479, 1.862, 20.498], [6.057, 7.112, 22.307], [5.563, 7.882, 14.998], [1.939, 7.08, 16.07], [0.707, 1.182, 14.295], [3.38, 9.809, 12.036], [9.11, 2.874, 10.714], [1.575, 2.365, 16.749], [9.127, 7.256, 14.648], [8.488, 5.849, 15.149], [6.071, 3.214, 12.519], [0.22, 10.321, 14.861], [3.008, 5.872, 18.802], [7.873, 1.573, 13.923], [1.868, 6.974, 18.494], [1.905, 3.726, 12.309], [9.643, 7.391, 16.119], [5.828, 4.929, 13.96], [4.313, 6.853, 18.676], [6.742, 2.057, 16.354], [0.642, 8.001, 16.046]]}, "run_times": ["melt and quench of 2 cells with the learned potential PET-MAD, 64 runs (162 atoms): 2,350 to 7,315 s each on 4 vCPUs (AMD EPYC, Intel Xeon).", "r²SCAN relaxation, 128 runs (162 atoms): 141 to 1,270 s each on 16 vCPUs (AMD EPYC, Intel Xeon).", "HSE06 single point, 4 runs (162 atoms): 645 to 1,052 s each on 16 vCPUs (AMD EPYC, Intel Xeon)."]}